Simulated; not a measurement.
{"formula": "Ba2MgSi2O7", "space_group": "P-42_1m", "property": "point defect", "of": {"defect": "K on Ba's site"}, "method": {"name": "r²SCAN supercell at one k-point, searched from several starting structures in PBEsol, corrected for its size, and set against HSE06's band edges", "program": "VASP 6.6.1, with our DFT code for the band edges and the permittivity, and pydefect 0.10.1 for the correction", "known_error": "Twenty-four acceptors' levels were 0.26 eV from measured ones on average, and mostly too deep, and localised holes were up to 0.8 eV too deep; formation energies were 0.5 eV off for Schottky and Frenkel pairs, nearly all in halides, and a like calculation of neutral oxygen vacancies was 0.8 eV off."}, "notes": ["Charges from +1 to −1 were calculated, in a supercell of 48 atoms whose images lie 9.8 Å apart. There, at one mean-value k-point, away from Γ, VASP relaxed nine defect structures with PBEsol, and then, with r²SCAN, the best at each charge that the defect held. A relaxation stops, often at its first step in the second functional, once it is predicted to gain under 4 meV more in the first or 8 meV in the second, and that gain is counted. One that runs out of steps may have up to 50 meV left. The size correction (after Kumagai and Oba) uses a static permittivity of 7.4 to 8.0 by axis.", "The remaining notes are on the crystal's structure and ground state.", "The gap in r²SCAN is typically 20 to 30% too narrow, by our tests."], "caution": "Some of these results are doubtful; see the notes after them.", "structure": {"cell": {"a": 8.214, "c": 5.424}, "sites": [["Ba", "4e", 0.1648, 0.6648, 0.4899], ["Mg", "2a", 0, 0, 0], ["Si", "4e", 0.3629, 0.8629, 0.0448], ["O", "2c", 0, 0.5, 0.8616], ["O", "4e", 0.3593, 0.8593, 0.7487], ["O", "8f", 0.0778, 0.1944, 0.8226]], "relaxed_in": "r²SCAN", "starting_structure": "a calculated one from the Materials Project"}, "values": {"host_band_gap_eV": 6.27, "stable_charges": [0, -1], "further_charges_may_be_stable": true, "transition_levels": [{"charges": "0/-1", "above_valence_band_eV": 1.56, "below_conduction_band_eV": 4.71, "kind": "hole localised at the defect"}], "formation_energy_with_fermi_level_at_valence_band_top_eV": {"0": 1.37, "-1": 2.93}, "formation_energy_with_fermi_level_in_mid_gap_eV": -0.2, "growth_for_these_energies": {"favours_the_defect": "most", "chemical_potentials_from_elements_at_0_K_eV": {"K": -2.3, "Ba": -5.69}, "in_equilibrium_with": ["O₂ gas at 1000 K and 1 bar", "solid K₂MgSi₃O₈ (structure by analogy)", "solid K₂MgSiO₄ from the Materials Project"]}, "unpaired_electrons": {"0": 1, "-1": 0}, "capture_of_a_carrier": {"charge_before": 0, "captures": "electron", "zero_phonon_line_eV": 4.71, "relaxation_energy_eV": 1.21, "mean_phonon_energy_meV": 73, "huang_rhys_factor": 16.7, "classical_barrier_to_nonradiative_capture_eV": 2.53, "emission_peak_if_radiative_eV": 3.5, "emission_width_at_300_K_eV": 0.74}}, "ground_state": {"method": "r²SCAN", "program": "our DFT code", "energy_above_hull_meV_per_atom": 0, "magnetic_order": "none"}, "notes_on_the_results": {"notes": ["Aligned by the mean electrostatic potential, HSE06's valence-band top lies 0.81 eV below r²SCAN's, and its conduction-band bottom 0.29 eV above r²SCAN's, whose gap is 5.17 eV with the supercell's settings. Unless it is said below, a deep level stays put while those edges move, so its depth changes by that edge's shift.", "At the level (0/−1) the hole is localised on a single O (one with 1 Ba, 1 K, 1 Mg and 1 Si neighbours). Its energy is taken from the orbital that it empties, in the distorted cell with that orbital filled, since r²SCAN would spread it out, and moves with the valence-band top from r²SCAN to HSE06. It isn't known whether the defect can turn positive, since no starting structure put a second hole into the first one's distortion.", "At a charge of −1, it has 8 O at 2.70 to 3.05 Å, where Ba had 8 O at 2.66 to 2.93 Å. At a charge of 0 the defect has the localised hole. 73% of its orbital is on one O, with 12% on another O nearby. The first O's bond to Si, of 1.62 Å, lengthens by 0.07 Å, its bond to Mg, of 1.95 Å, lengthens by 0.09 Å, its bond to K, of 2.77 Å, lengthens by 0.17 Å, and its bond to Ba, of 2.87 Å, lengthens by 0.23 Å.", "At a charge of 0 the defect can capture an electron from the conduction-band bottom, which frees 4.71 eV. The atoms then move, by 2.8 amu^½ Å in mass-weighted distance, and give 1.21 eV to phonons, so the emission peaks at 3.50 eV. Of that relaxation, 0.47 eV is the correction for the cell's size, mostly for the ions' polarisation beyond it. The motion and its forces are only those within the cell. By the forces that set off that motion, the phonons' mean energy is 73 meV, and so the Huang–Rhys factor is 17. That makes the band 0.70 eV wide at half its height in the cold, and 0.74 eV at 300 K. The two states' parabolas cross 2.5 eV up, which is the classical barrier to capture without light. Any error in HSE06's gap passes into these energies. Stiff modes rule the phonons' mean energy, so the Huang–Rhys factor is a lower bound. In our tests in GaN, this method's emission peaks were 0.15 to 0.9 eV too low.", "By this method a hole also traps itself in the perfect crystal, by 0.83 eV, so no more than the rest of its depth binds it to the defect.", "With the Fermi level at the valence-band top, the formation energy is 2.69 eV at a charge of +1. By these runs that charge is never stable, and in a larger cell the defect may not keep it.", "O₂ is taken as no richer than at 1000 K and 1 bar, and all else is at 0 K. With the Fermi level less than 3.34 eV below the conduction-band bottom its energy is below zero, so it would form until it had pushed the Fermi level back.", "Only the nearest neighbours are listed, so longer bonds may be left out. HSE06 often makes so wide a gap too narrow, by a few tenths of an eV or, in the widest, by over 2 eV, so levels may lie further from one edge or both than is given, and one just inside the true gap may be missed. The edges' error also passes into the formation energies of charged states, and of those with a shallow or localised carrier."]}, "run_times": {"this_property": ["Our DFT code, r²SCAN single point (24 atoms, 24 k-points): 11 s on 4 vCPUs (AMD EPYC).", "Our DFT code, HSE06 single point with band energies (24 atoms, 16 k-points, bands at 1 k-point): 58 s on 16 vCPUs (AMD EPYC).", "Our DFT code, r²SCAN single point with band energies (24 atoms, 54 k-points, bands at 4 k-points): 17 s on 4 vCPUs (AMD EPYC).", "Our DFT code, r²SCAN DFPT Γ-point phonons, permittivity and Born charges with their ground state (24 atoms, 24 k-points, further k-points of its own for the field's response): 50 s on 16 vCPUs (AMD EPYC).", "pydefect, finite-size charge corrections, 19 runs: 2 s each on 4 vCPUs (AMD EPYC), summing to 38 s.", "Its runs, timed or not, include those on the perfect crystal, and any on an element, but not those behind its hull of competing phases."]}}